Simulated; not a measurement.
{"material": "amorphous SiO₂/largely crystalline HfO₂ with an oxide layer of 75% Ti and 25% Bi", "family": "dipole layers between amorphous silica and largely crystalline hafnia", "design": {"dopant": "Ti", "codopant": "Bi", "share": 25}, "added_cations_1e14_per_cm2": {"Bi": 1.81, "Ti": 5.44}, "method": "Learned potentials made this structure. NEP89 quenched the two films, and PET-MAD relaxed them, and then, with every mass set to 25 u, melted the middle of the stack at 5000 K, held it at 3200 K for 4.5 ps, cooled it to 1400 K in 9 ps and then to 100 K, and relaxed it. r²SCAN at 500 eV (PAW, Γ point, dipole correction) then relaxed it for up to 12 steps, towards 0.12 eV/Å. Atoms tagged 0 stayed where the potentials put them, and those tagged 2 moved as one body. The undoped stacks' and crystalline oxides' values were calculated beforehand in the DFT code, with the same PAW files. A threshold shift is the vacuum step of a blank, which is the same stack with a layer of HfO₂, less this stack's.", "check_against_measurements": "This method missed its check: for six elements, differences between mean shifts were 0.32 V off, where 0.25 was allowed and predicting no change gives 0.44. That supports a large change's direction, and not its size. The other quantities are unchecked. No measured shift was compared for Bi. Measured with Ti alone, in other stacks: about +0.25 V for 1 nm of its oxide (Maeng et al., Applied Physics Letters 96, 082905, 2010).", "limits": "There is no silicon channel, gate metal or fixed charge, and the layer was put at the interface by hand. The potentials have no explicit long-range electrostatics. PET-MAD's energies favour large dipoles more than r²SCAN's do, so it probably exaggerates differences between layers. The slab's free faces can set its gap. The melt's height is fixed by an assumed volume for each oxide, which the added thickness mostly repeats.", "note": "This is one small glass. Its step scatters from glass to glass by 0.6 to 1.2 V, depending on the layer, so only the mean of many is a prediction. A state's shares are as the DFT code divides it among the atoms, and another division would give other shares.", "zero_of_the_shifts": "The blank only adds HfO₂ to HfO₂, which should shift nothing, yet its vacuum step lies 0.26 ± 0.05 V from that of the stack with no layer, for an unknown cause. So the zero of these shifts is unsure by about that much, and those from the blank were mostly more negative than the measured ones.", "threshold_shift_of_all_cells_V": {"mean": -0.28, "standard_error": 0.057, "cells": 126, "mean_from_the_stack_with_no_layer": -0.018}, "r2SCAN": {"vacuum_step_hafnia_less_silica_eV": -1.657, "slab_gap_eV": 3.488, "highest_filled_state_shares": {"Si": 0.0, "O": 0.96, "Hf": 0.04, "Bi": 0.0, "Ti": 0.0}, "lowest_empty_state_shares": {"Si": 0.0, "O": 0.19, "Hf": 0.01, "Bi": 0.01, "Ti": 0.78}, "threshold_shift_V": 0.03, "largest_force_left_eV_per_angstrom": 0.103, "dopants": {"Bi": {"effective_coordination_number": 2.97, "oxygen_bond_angstrom": 2.115, "share_of_its_oxygens_on_Si": 0.5, "share_of_its_oxygens_on_Hf": 0.17}, "Ti": {"effective_coordination_number": 4.32, "oxygen_bond_angstrom": 1.862, "share_of_its_oxygens_on_Si": 0.27, "share_of_its_oxygens_on_Hf": 0.45}}, "Si_O_Si_bridges": 43, "oxygens_on_one_Si": 10, "O_O_bonds": 0}, "structure_from_the_learned_potentials": {"cell_angstrom": [10.5, 10.5, 29.0], "elements": "Si Si O O Si O O Si O Si Si Si O O O O Si Si O O O O Si O O O O O Si O Si O O O O O Si O Si O Si O O O O O O O O O Si O Si Si Si Si O Si O O O O O Si Si O O O O O O Si O O O O O O Hf O O O O O Hf O O Hf O Hf O O Hf O O O Hf Hf O Hf Hf O O Hf O O O O Hf Hf O Hf Hf Hf O O O O Hf O O O O O O O Hf O Hf Hf O O Hf O O O O Hf Hf Hf O Hf O O Bi O O Bi O O O O O Ti Ti Ti Ti O O O O Ti O Ti O O O", "tags": "10011110111001011101001010100101101010011100011111101000111000010011101011221221211222222111112112122221121222212121111222111111212221212121112211111111111111111111111", "positions_angstrom": [[7.198, 4.574, 12.126], [10.06, 7.42, 6.234], [2.42, 7.739, 7.373], [3.692, 8.329, 9.756], [10.423, 9.727, 16.325], [0.531, 3.458, 9.333], [6.022, 5.92, 9.719], [6.4, 3.985, 6.781], [6.06, 10.4, 10.883], [2.493, 1.696, 11.779], [9.202, 0.998, 11.632], [7.18, 6.887, 5.928], [9.618, 8.591, 7.286], [1.956, 1.018, 13.189], [2.889, 2.609, 8.297], [0.729, 9.304, 9.539], [0.462, 3.526, 10.935], [7.38, 5.027, 9.404], [6.654, 5.325, 5.838], [10.495, 5.004, 11.382], [2.307, 5.9, 5.577], [6.117, 7.909, 5.198], [4.85, 5.444, 10.797], [0.992, 3.598, 6.771], [4.123, 4.258, 9.954], [8.722, 7.001, 5.369], [10.014, 7.586, 11.056], [6.251, 1.048, 8.345], [8.091, 9.01, 7.651], [5.622, 4.965, 12.138], [3.432, 8.661, 8.223], [2.052, 0.861, 10.471], [0.702, 8.241, 16.146], [0.709, 1.144, 8.218], [7.452, 3.935, 10.628], [4.889, 4.062, 7.35], [9.362, 6.141, 11.055], [2.571, 5.163, 8.052], [4.986, 8.916, 5.823], [9.784, 7.987, 13.632], [1.562, 0.114, 9.121], [8.255, 1.138, 10.308], [0.806, 8.001, 5.33], [0.138, 6.085, 6.995], [6.625, 2.439, 6.2], [6.484, 8.467, 15.501], [4.05, 1.631, 12.148], [8.174, 5.906, 12.16], [10.043, 2.385, 11.61], [8.711, 5.935, 9.577], [3.424, 8.073, 11.326], [2.778, 10.134, 8.216], [0.44, 8.888, 11.082], [1.266, 2.675, 8.106], [3.678, 4.028, 8.417], [6.469, 0.862, 6.72], [3.755, 6.486, 11.386], [5.887, 9.745, 12.364], [7.529, 3.618, 13.337], [7.447, 4.266, 7.98], [7.717, 10.283, 6.664], [4.834, 8.659, 7.429], [3.55, 8.438, 5.136], [7.022, 0.317, 9.651], [1.484, 5.181, 6.826], [7.299, 7.582, 7.414], [1.92, 3.231, 11.615], [7.744, 9.448, 9.144], [8.372, 0.884, 12.997], [5.354, 0.035, 5.795], [4.462, 8.924, 12.257], [2.321, 7.546, 5.758], [10.223, 0.783, 19.847], [7.585, 2.564, 18.335], [3.597, 4.33, 23.813], [6.042, 7.824, 23.861], [7.752, 0.817, 20.203], [6.362, 6.072, 22.048], [7.479, 0.825, 22.328], [4.971, 9.26, 17.903], [3.641, 6.069, 21.852], [10.08, 5.058, 15.262], [2.455, 7.828, 20.164], [8.896, 9.572, 21.852], [7.48, 4.324, 22.334], [8.85, 7.825, 23.809], [3.596, 0.825, 23.804], [2.231, 7.822, 22.33], [6.038, 0.82, 23.853], [1.207, 4.301, 18.449], [5.0, 0.732, 19.819], [2.559, 2.491, 18.186], [9.018, 9.586, 19.736], [7.733, 6.177, 18.168], [8.844, 0.827, 23.805], [1.901, 8.493, 11.738], [1.186, 7.808, 18.419], [10.144, 6.072, 23.437], [10.24, 7.778, 19.792], [2.231, 4.324, 22.335], [4.896, 9.57, 23.432], [6.361, 2.575, 22.046], [1.116, 9.573, 22.05], [6.234, 4.352, 18.021], [4.973, 4.282, 19.779], [6.041, 4.32, 23.864], [10.277, 5.831, 17.898], [8.89, 2.578, 21.852], [4.893, 6.071, 23.44], [2.228, 0.824, 22.333], [3.64, 2.58, 21.854], [9.066, 5.989, 19.76], [7.482, 7.822, 22.334], [3.884, 2.531, 19.77], [1.112, 6.072, 22.043], [10.479, 2.654, 18.166], [1.57, 6.152, 14.081], [7.73, 7.787, 20.215], [9.068, 2.629, 19.723], [8.848, 4.33, 23.81], [3.644, 9.57, 21.848], [1.111, 2.573, 22.043], [2.477, 0.839, 20.17], [5.229, 6.219, 18.212], [2.476, 4.271, 20.126], [10.3, 4.365, 19.982], [1.133, 0.892, 18.393], [7.128, 8.836, 12.889], [10.143, 9.572, 23.439], [3.851, 6.065, 19.718], [0.792, 7.82, 23.86], [0.787, 0.824, 23.862], [4.893, 2.573, 23.439], [5.05, 2.485, 17.979], [0.791, 4.32, 23.86], [7.766, 4.371, 20.166], [3.6, 7.823, 23.802], [3.743, 9.548, 19.716], [10.142, 2.573, 23.437], [6.393, 7.82, 18.634], [4.989, 7.888, 20.071], [6.487, 0.888, 18.435], [6.367, 9.571, 22.04], [8.89, 6.075, 21.852], [7.233, 1.857, 14.4], [10.162, 10.182, 11.67], [5.676, 0.361, 13.591], [1.288, 4.113, 14.427], [3.74, 9.959, 15.134], [9.064, 9.841, 15.444], [10.187, 9.543, 17.971], [3.816, 2.308, 14.987], [2.047, 4.091, 16.396], [3.67, 0.857, 13.907], [8.788, 5.547, 16.556], [3.73, 3.136, 16.586], [8.116, 8.546, 14.455], [6.2, 0.648, 16.418], [2.257, 9.552, 18.31], [0.839, 0.544, 16.373], [4.861, 4.435, 16.487], [5.264, 9.655, 16.056], [7.531, 9.571, 18.352], [0.119, 6.976, 14.79], [7.559, 4.319, 16.4], [8.646, 7.071, 15.593], [2.346, 6.127, 18.298]]}, "structure_after_r2SCAN": {"cell_angstrom": [10.5, 10.5, 29.0], "elements": "Si Si O O Si O O Si O Si Si Si O O O O Si Si O O O O Si O O O O O Si O Si O O O O O Si O Si O Si O O O O O O O O O Si O Si Si Si Si O Si O O O O O Si Si O O O O O O Si O O O O O O Hf O O O O O Hf O O Hf O Hf O O Hf O O O Hf Hf O Hf Hf O O Hf O O O O Hf Hf O Hf Hf Hf O O O O Hf O O O O O O O Hf O Hf Hf O O Hf O O O O Hf Hf Hf O Hf O O Bi O O Bi O O O O O Ti Ti Ti Ti O O O O Ti O Ti O O O", "tags": "10011110111001011101001010100101101010011100011111101000111000010011101011221221211222222111112112122221121222212121111222111111212221212121112211111111111111111111111", "positions_angstrom": [[7.174, 4.455, 12.145], [10.06, 7.42, 6.234], [2.42, 7.739, 7.373], [3.677, 8.287, 9.744], [10.075, 9.668, 16.346], [0.516, 3.453, 9.328], [6.046, 5.887, 9.764], [6.4, 3.985, 6.781], [6.034, 10.424, 10.87], [2.462, 1.667, 11.735], [9.192, 0.95, 11.612], [7.18, 6.887, 5.928], [9.618, 8.591, 7.286], [1.889, 0.984, 13.122], [2.889, 2.609, 8.297], [0.705, 9.26, 9.5], [0.448, 3.49, 10.93], [7.382, 4.974, 9.429], [6.654, 5.325, 5.838], [10.494, 4.958, 11.427], [2.307, 5.9, 5.577], [6.117, 7.909, 5.198], [4.861, 5.42, 10.823], [0.992, 3.598, 6.771], [4.106, 4.272, 9.954], [8.722, 7.001, 5.369], [9.966, 7.54, 11.093], [6.251, 1.048, 8.345], [8.091, 9.01, 7.651], [5.604, 4.868, 12.154], [3.432, 8.661, 8.223], [2.023, 0.824, 10.444], [0.355, 8.188, 16.186], [0.709, 1.144, 8.218], [7.43, 3.856, 10.631], [4.889, 4.062, 7.35], [9.342, 6.079, 11.101], [2.571, 5.163, 8.052], [4.986, 8.916, 5.823], [9.541, 7.984, 13.666], [1.534, 0.082, 9.099], [8.26, 1.116, 10.284], [0.806, 8.001, 5.33], [0.138, 6.085, 6.995], [6.625, 2.439, 6.2], [6.228, 8.384, 15.535], [4.009, 1.6, 12.122], [8.165, 5.782, 12.208], [10.036, 2.34, 11.606], [8.721, 5.86, 9.618], [3.392, 8.062, 11.314], [2.778, 10.134, 8.216], [0.406, 8.836, 11.043], [1.266, 2.675, 8.106], [3.678, 4.028, 8.417], [6.469, 0.862, 6.72], [3.817, 6.501, 11.436], [5.786, 9.784, 12.34], [7.471, 3.466, 13.344], [7.447, 4.266, 7.98], [7.717, 10.283, 6.664], [4.834, 8.659, 7.429], [3.55, 8.438, 5.136], [7.012, 0.311, 9.644], [1.484, 5.181, 6.826], [7.299, 7.582, 7.414], [1.914, 3.204, 11.584], [7.72, 9.435, 9.141], [8.34, 0.796, 12.96], [5.354, 0.035, 5.795], [4.336, 9.022, 12.234], [2.321, 7.546, 5.758], [9.829, 0.705, 19.851], [7.225, 2.455, 18.326], [3.179, 4.242, 23.792], [5.624, 7.737, 23.84], [7.348, 0.731, 20.189], [5.944, 5.985, 22.028], [7.061, 0.737, 22.308], [4.624, 9.213, 17.89], [3.223, 5.982, 21.831], [9.837, 5.013, 15.212], [2.057, 7.746, 20.153], [8.478, 9.484, 21.831], [7.061, 4.236, 22.314], [8.432, 7.737, 23.788], [3.178, 0.738, 23.783], [1.812, 7.734, 22.309], [5.619, 0.732, 23.832], [0.848, 4.219, 18.436], [4.603, 0.645, 19.818], [2.193, 2.417, 18.172], [8.631, 9.508, 19.724], [7.405, 6.139, 18.107], [8.426, 0.739, 23.784], [1.853, 8.42, 11.697], [0.815, 7.725, 18.428], [9.726, 5.984, 23.417], [9.844, 7.697, 19.776], [1.812, 4.236, 22.314], [4.477, 9.482, 23.411], [5.943, 2.487, 22.025], [0.698, 9.485, 22.03], [5.911, 4.261, 18.018], [4.578, 4.189, 19.754], [5.623, 4.232, 23.843], [9.936, 5.76, 17.88], [8.471, 2.49, 21.831], [4.475, 5.983, 23.419], [1.809, 0.737, 22.312], [3.222, 2.493, 21.833], [8.68, 5.918, 19.735], [7.064, 7.734, 22.313], [3.501, 2.445, 19.759], [0.693, 5.984, 22.022], [10.114, 2.574, 18.168], [1.366, 6.201, 14.129], [7.324, 7.696, 20.193], [8.69, 2.546, 19.709], [8.43, 4.242, 23.789], [3.225, 9.482, 21.827], [0.692, 2.485, 22.022], [2.072, 0.76, 20.151], [4.896, 6.12, 18.234], [2.078, 4.18, 20.115], [9.906, 4.297, 19.958], [0.758, 0.824, 18.405], [6.936, 8.764, 12.865], [9.725, 9.484, 23.418], [3.485, 5.984, 19.707], [0.374, 7.732, 23.839], [0.368, 0.737, 23.841], [4.474, 2.485, 23.418], [4.698, 2.397, 17.982], [0.373, 4.233, 23.839], [7.354, 4.307, 20.114], [3.182, 7.736, 23.782], [3.364, 9.466, 19.696], [9.723, 2.485, 23.416], [6.025, 7.737, 18.602], [4.595, 7.812, 20.038], [6.1, 0.797, 18.428], [5.948, 9.483, 22.02], [8.472, 5.987, 21.831], [7.269, 1.717, 14.45], [10.156, 10.14, 11.632], [5.62, 0.377, 13.591], [1.093, 4.149, 14.376], [3.543, 9.881, 15.018], [8.714, 9.798, 15.473], [9.828, 9.487, 17.983], [3.568, 2.265, 14.991], [1.735, 4.026, 16.383], [3.572, 0.829, 13.866], [8.497, 5.468, 16.52], [3.416, 3.072, 16.586], [7.838, 8.469, 14.461], [5.888, 0.586, 16.393], [1.892, 9.466, 18.296], [0.492, 0.479, 16.379], [4.562, 4.364, 16.489], [4.99, 9.572, 16.047], [7.169, 9.492, 18.337], [-0.145, 6.936, 14.804], [7.289, 4.21, 16.422], [8.348, 6.994, 15.565], [1.99, 6.05, 18.291]]}, "run_times": ["melt and quench of 2 cells with the learned potential PET-MAD, 64 runs (167 atoms): 2,158 to 6,281 s each on 4 vCPUs (AMD EPYC, Intel Xeon).", "r²SCAN relaxation, 128 runs (167 atoms): 103 to 1,185 s each on 16 vCPUs (AMD EPYC, Intel Xeon).", "HSE06 single point, 4 runs (167 atoms): 488 to 725 s each on 16 vCPUs (AMD EPYC, Intel Xeon)."]}